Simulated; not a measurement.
{"formula": "C2H7N", "space_group": "P2_1/c", "property": "spin–orbit splittings at the band edges", "method": {"name": "r²SCAN with spin–orbit coupling", "program": "dft", "known_error": "In our tests on 11 semiconductors with no atom heavier than tellurium, r²SCAN's split-off energies were typically 5% under the measured ones (in Carrier and Wei, arXiv:cond-mat/0403409), while its gaps are usually too narrow, and its spin splittings have had only one test against measurement (Sakano et al., arXiv:1205.3005)."}, "notes": ["The bands, and so the gap, were made self-consistent with spin–orbit coupling, with no atom moved.", "The crystal has an inversion, which with time reversal keeps every level twofold, so no band's spins are split.", "Coordinates of k are in the reciprocal axes of the conventional cell.", "The remaining notes are on the crystal's structure and ground state.", "In a crystal of molecules, the gap in r²SCAN+rVV10 was typically 35 to 45% narrower than by G₀W₀ in our tests."], "structure": {"cell": {"a": 8.744, "b": 5.023, "c": 7.135, "beta": 114.27}, "sites": [["C", "4e", 0.1958, 0.1213, 0.2832], ["C", "4e", 0.2357, 0.6225, 0.6843], ["H", "4e", 0.0676, 0.1911, 0.1946], ["H", "4e", 0.1477, 0.7165, 0.1727], ["H", "4e", 0.2096, 0.0758, 0.4391], ["H", "4e", 0.2166, 0.5745, 0.5266], ["H", "4e", 0.2814, 0.2157, 0.7922], ["H", "4e", 0.4304, 0.7558, 0.9418], ["H", "4e", 0.4879, 0.5746, 0.7927], ["N", "4e", 0.4073, 0.7233, 0.7917]], "relaxed_in": "r²SCAN+rVV10", "starting_structure": "a measured one from the Crystallography Open Database"}, "values": {"r²SCAN_gap_without_the_coupling_eV": 5.7, "r²SCAN_gap_with_the_coupling_eV": 5.7, "valence_top_at": "near k = (0.37, 0, −0.46)", "conduction_bottom_at": "near k = (0.04, 0, 0.04)", "valence_spin_splitting_meV": 0, "valence_spin_splitting_coefficient_α_eV_Å": 0, "conduction_spin_splitting_meV": 0, "conduction_spin_splitting_coefficient_α_eV_Å": 0}, "ground_state": {"method": "r²SCAN+rVV10", "program": "dft", "energy_above_hull_meV_per_atom": 60, "magnetic_order": "none"}, "notes_on_the_results": {"notes": ["Without the coupling, neither edge is a threefold level that lies clear of the other bands, so no split-off energy is given.", "The remaining notes are on the crystal's structure and ground state.", "Its volume ends 11% smaller than in the measured structure from which it began. The calculation leaves out thermal and zero-point expansion."]}, "run_times": {"this_property": ["r²SCAN single point (40 atoms, 36 k-points): 6 s on 4 vCPUs (Intel Xeon 6975P-C).", "r²SCAN single point (40 atoms, 150 k-points): 8 s on 16 vCPUs (AMD EPYC).", "r²SCAN single point with band energies, 2 runs (40 atoms, 36 k-points): 5 s (bands at 16 k-points) and 11 s (bands at 97 k-points) on 16 vCPUs.", "r²SCAN+SOC single point with band energies (40 atoms, 36 k-points, with a search for the band edges over many further k-points): 10 s on 16 vCPUs (Intel Xeon).", "Together these used 9.5 vCPU-minutes."]}}